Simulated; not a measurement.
{"formula": "Tb2Ti2O5S2", "space_group": "I4/mmm", "property": "point defect", "of": {"defect": "Al on Ti's site"}, "method": {"name": "r²SCAN supercell at one k-point, searched from several starting structures in PBEsol, relaxed in VASP, given its energies by single points in our DFT code, corrected for its size, and set against HSE06's band edges", "program": "VASP 6.6.1 for the supercells' structures, with our DFT code for their energies, our DFT code for the band edges and the permittivity, and pydefect 0.10.1 for the correction", "known_error": "Twenty-four acceptors' levels were 0.26 eV from measured ones on average, and mostly too deep; formation energies were 0.5 eV off for Schottky and Frenkel pairs, nearly all in halides, and a like calculation of neutral oxygen vacancies was 0.8 eV off. All those tests but the oxygen vacancies' had VASP's energies for the supercells, and not our DFT code's. The cells weren't relaxed again in our DFT code, which would usually change the energies only slightly."}, "notes": ["Charges from +1 to −1 were calculated, in a supercell of 99 atoms whose images lie 11.3 Å apart. There, at one mean-value k-point, away from Γ, VASP relaxed ten defect structures with PBEsol, and then, with r²SCAN, the best at each charge that the defect held. A relaxation stops, often at its first step in the second functional, once it is predicted to gain under 4 meV more in the first or 8 meV in the second, and that gain is counted. One that runs out of steps may have up to 50 meV left. The size correction (after Kumagai and Oba) uses a static permittivity of 24 to 42 by axis.", "Aligned by the mean electrostatic potential, HSE06's valence-band top lies 0.34 eV below r²SCAN's, and its conduction-band bottom 0.47 eV above r²SCAN's, whose gap is 1.08 eV with the supercell's settings. The 4f electrons of Tb are held in the core, so any band edge, level or trapping that they would bring is left out. Unless it is said below, a deep level stays put while those edges move, so its depth changes by that edge's shift.", "The competing phases have Tb only as trivalent, so a real phase with another valence could raise the defect's least cost.", "A real Tb ion may take a hole itself, and turn tetravalent, so a state or level that has holes on other atoms may not be real.", "Only the nearest neighbours are listed, so longer bonds may be left out.", "The remaining notes are on the crystal's structure and ground state.", "Tb is calculated as trivalent, with its 4f electrons held in the core, so their moment and levels are left out. Its PAW file is pslibrary's, regenerated with an added f projector that was set by agreement with VASP.", "Tb's filled 4f level can really lie above the anions' bands, and narrow the gap greatly."], "caution": "Some of these results are doubtful; see the notes after them.", "values": {"host_band_gap_eV": 1.89, "stable_charges": [0, -1], "transition_levels": [{"charges": "0/-1", "above_valence_band_eV": 0.01, "below_conduction_band_eV": 1.89, "kind": "shallow acceptor"}], "formation_energy_with_fermi_level_at_valence_band_top_eV": {"0": 1.45, "-1": 1.46}, "formation_energy_with_fermi_level_in_mid_gap_eV": 0.51, "growth_for_these_energies": {"favours_the_defect": "most", "chemical_potentials_from_elements_at_0_K_eV": {"Al": -4.08, "Ti": -4.64}, "in_equilibrium_with": ["elemental S", "solid Tb₂O₂S from the Materials Project", "solid Al₂O₃ from the Materials Project"]}}, "structure": {"cell": {"a": 3.778, "c": 22.951}, "sites": [["Tb", "4e", 0, 0, 0.3339], ["Ti", "4e", 0, 0, 0.0783], ["O", "2a", 0, 0, 0], ["O", "8g", 0, 0.5, 0.099], ["S", "4e", 0, 0, 0.2046]], "relaxed_in": "r²SCAN", "starting_structure": "a measured one from the Crystallography Open Database"}, "ground_state": {"method": "r²SCAN", "program": "our DFT code", "energy_above_hull_meV_per_atom": 0, "magnetic_order_without_4f_moments": "none"}, "notes_on_the_results": {"notes": ["The formation energies and levels are from single points in our DFT code with r²SCAN, at the same k-point, on the structures that VASP relaxed: the perfect cell's and the defect's at charges of +1 and −1. The elements' energies are our DFT code's too, as the chemical potentials are. The structures, the spins, the orbitals that decide which states count and the band masses are VASP's. So are r²SCAN's own gap and band edges above. Our DFT code holds the 4f electrons of Tb in the core too, with an f projector that was set by agreement with VASP.", "The level (0/−1) is shallow: no deeper state of its hole was found by a search that began in PBEsol, and a hydrogen-like model with a calculated band mass of 0.8 free-electron masses binds it by under 0.01 eV.", "At a charge of −1, it has 5 O at 1.78 to 1.91 Å, where Ti had 5 O at 1.80 to 1.95 Å.", "With the Fermi level at the valence-band top, the formation energy is 4.95 eV at a charge of +1. By these runs that charge is never stable, and in a larger cell the defect may not keep it.", "O₂ is taken as no richer than at 1000 K and 1 bar, and all else is at 0 K. With the Fermi level less than 0.44 eV below the conduction-band bottom its energy is below zero, so it would form until it had pushed the Fermi level back.", "The remaining notes are on the crystal's structure and ground state.", "At its size, the gap in r²SCAN is typically 20 to 40% too narrow, by our tests, and can be under half the real one."]}, "run_times": {"this_property": ["Our DFT code, r²SCAN single point (11 atoms, 72 k-points): 11 s on 4 vCPUs (AMD EPYC).", "Our DFT code, HSE06 single point with band energies (11 atoms, 147 k-points, bands at 1 k-point): 84 s on 16 vCPUs (AMD EPYC).", "Our DFT code, r²SCAN single point with band energies (11 atoms, 144 k-points, bands at 4 k-points): 11 s on 4 vCPUs (AMD EPYC).", "Our DFT code, r²SCAN DFPT Γ-point phonons, permittivity and Born charges with their ground state (11 atoms, 128 k-points, 512-point k-mesh for the field's response in a reduced basis, 1,536-point k-mesh for the sum of the electric susceptibility): 8.1 min on 16 vCPUs (AMD EPYC).", "pydefect, finite-size charge corrections, 10 runs: 2 to 3 s each on 4 vCPUs (AMD EPYC), summing to 27 s.", "Our DFT code, r²SCAN single point, 3 runs (99 atoms, 1 k-point): from 27 s (charged cell) to 32 s on 16 vCPUs (Intel Xeon), summing to 89 s.", "Its runs, timed or not, include those on the perfect crystal, and any on an element, but not those behind its hull of competing phases."]}}